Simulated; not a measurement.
{"reaction": "Co(MeCp)(C2H4)2 → Co(MeCp)(C2H4) + C2H4", "what": "Loss of C2H4 from bis(ethylene)(methylcyclopentadienyl)cobalt as a neutral molecule, in the gas", "ligands": {"MeCp": "methylcyclopentadienyl", "C2H4": "ethylene"}, "about": "Each species is calculated as one uncharged molecule in vacuum, in its lowest form found, whatever its form in a real solid, liquid or vapour. Molecules are chosen to fill series, and some have never been made.", "series": ["Loss of C2H4 from M(MeCp)(C2H4)2 as a neutral molecule, in the gas", "Loss of C2H4 from Co(C2H4)2Z as a neutral molecule, in the gas"], "method": {"program": "The DFT code, in Gaussian basis sets, with all electrons and scalar relativity (X2C).", "structures": "Shapes, conformers and spins were searched with the learned potential OrbMol-v2. The lowest few of each spin were then relaxed in PBE0-D3(BJ), which also gave the harmonic vibrations. That used x2c-TZVPPall on C and H, and the energies' basis on other atoms.", "energies": "Single points on those structures, each with a search for lower electronic states, in x2c-TZVPPall (quadruple zeta from K on) with added diffuse functions, and with no counterpoise correction. Open shells are unrestricted, and so is a singlet where that lowers it. Each species has the spin that is lowest in ωB97M-V, which is the main method. ωB97M(2) is a double hybrid. Its second-order term can fail badly for a partly filled d shell, above all in the first row.", "CCSD(T)": "On restricted Hartree–Fock orbitals, in x2c-TZVPPall, plus MP2's change on going to x2c-QZVPPall with added diffuse functions. Hf to Hg instead have cc-pwCVTZ-PP and cc-pwCVQZ-PP, with core potentials. The valence is correlated, with any shells just under it, and the rest is frozen. It isn't extrapolated to a complete basis.", "thermal_terms": "An ideal gas at 1 bar, of rigid rotors with PBE0-D3(BJ)'s unscaled harmonic vibrations. The entropy of modes under about 100 cm⁻¹ is damped by Grimme's formula. Only one conformer counts, so entropies and free energies of floppy molecules are rough. All the methods share these terms, and the spin–orbit shift.", "charges_and_bond_orders": "Intrinsic charges and spin populations come from the DFT code's own form of intrinsic atomic orbitals, and bond orders are Wiberg–Mayer indices in similar orbitals.", "spin_orbit_coupling": "Only degenerate radicals' first-order lowering is counted, from their PBE0 orbitals, or for a free atom from the DFT code's built-in PBE atom."}, "check_against_measurements": "On 25 measured binding enthalpies of neutral ligands (mostly CO on transition metals, and amines and ethers on group 13), ωB97M-V is off by a mean of 13 kJ/mol (12%), and misses the marks that were set beforehand. Its changes between like molecules are 52% off, and 23 of the 27 clear ones have the right sign. The other methods' mean errors are PBE0-D3(BJ) 14% (a miss), r²SCAN-D4 17% (a miss), ωB97M(2) 27% (a miss), CCSD(T) 9.9% on 18. CCSD(T)'s leaves out 2 cases with a free Cu atom or opposed spins, withheld by a rule made after this check showed that such values can be far off.", "check_of_the_search": "Of 139 random reactions that were searched again, with 2.5 times the effort and other random starts, 0 of 263 species and 2 of 32 saddles came out over 4 kJ/mol lower. The largest fall in a barrier was 41 kJ/mol (13%). The reaction enthalpies moved by a mean of 0.1 kJ/mol (0.04%). That leaves out 1 whose repeat hadn't ended.", "doubts": ["Some of these results are doubtful; see the notes after them."], "products_less_reactants": {"enthalpy_at_298_K_kJ_per_mol": {"ωB97M-V": 48.4, "PBE0-D3(BJ)": 54.3, "r²SCAN-D4": 107.7, "ωB97M(2)": 237.9, "CCSD(T)": 119.9}, "agreement": "The 5 values agree on its sign. They span 189 kJ/mol, or 391% of ωB97M-V's.", "its_parts_kJ_per_mol": {"ωB97M-V electronic energy": 60.1, "spin–orbit shift": 0.0, "PBE0-D3(BJ) zero-point energy": -17.7, "heating to 298 K": 6.1}, "PBE0-D3(BJ)_entropy_at_298_K_J_per_mol_K": 203, "ωB97M-V_Gibbs_energy_at_1_bar_kJ_per_mol": {"298 K": -12, "500 K": -52, "700 K": -91}, "D3(BJ)_dispersion's_part_of_PBE0's_value_kJ_per_mol": 22.0}, "the_broken_bond_in_PBE0-D3(BJ)": {"ligand": "C2H4", "binds": "by 2 of its 2 possible donor atoms", "distances_Å": {"Co–C": [2.002, 2.004]}, "sum_of_those_bonds'_orders": 1.01, "ligand's_intrinsic_charge_e": -0.25, "ligand's_Bader_charge_e": -0.2, "electronic_energy_to_part_the_unrelaxed_fragments_kJ_per_mol": 144, "their_relaxation_afterwards_kJ_per_mol": {"the rest": -33, "the ligand": -44}}, "ceilings_on_the_rate": {"method": "A rough ceiling, as no path was searched: the equilibrium constant, times the rate at which the two products would rejoin if every collision of hard spheres 5 Å across did so, and at most kT/h. A barrier to rejoining, a change of spin or the need to line up makes the real rate lower, perhaps by powers of ten. It's the forward rate alone, in the high-pressure limit, so a small molecule at a reactor's pressure can be far slower, and a surface far faster. The rates aren't checked against measurements, and an error of 10 kJ/mol changes one 8-fold at 300 °C. The methods share their entropies, whose error can be tenfold too, and isn't in the spread.", "200 °C": {"log10_of_the_rate_per_s": {"ωB97M-V": 13.0, "PBE0-D3(BJ)": 13.0, "r²SCAN-D4": 8.5, "ωB97M(2)": -5.9, "CCSD(T)": 7.2}, "spread_across_methods_in_powers_of_ten": 18.9, "at the cap that kT/h sets": ["ωB97M-V", "PBE0-D3(BJ)"]}, "300 °C": {"log10_of_the_rate_per_s": {"ωB97M-V": 13.1, "PBE0-D3(BJ)": 13.1, "r²SCAN-D4": 10.5, "ωB97M(2)": -1.4, "CCSD(T)": 9.4}, "spread_across_methods_in_powers_of_ten": 14.5, "at the cap that kT/h sets": ["ωB97M-V", "PBE0-D3(BJ)"]}, "400 °C": {"log10_of_the_rate_per_s": {"ωB97M-V": 13.1, "PBE0-D3(BJ)": 13.1, "r²SCAN-D4": 11.9, "ωB97M(2)": 1.8, "CCSD(T)": 10.9}, "spread_across_methods_in_powers_of_ten": 11.4, "at the cap that kT/h sets": ["ωB97M-V", "PBE0-D3(BJ)"]}}, "species": [{"species": "Co(MeCp)(C2H4)2", "name": "bis(ethylene)(methylcyclopentadienyl)cobalt", "formula": "C10H15Co", "spin": "singlet", "spins_tried": ["singlet", "triplet"], "starts_relaxed": {"by the learned potential": 74, "by DFT, until clearly higher": 7}, "in_PBE0-D3(BJ)": {"bonds_to_the_centre": [{"ligand": "MeCp", "count": 1, "binds": "by 5 of its 5 possible donor atoms", "distances_Å": {"Co–C": [2.052, 2.083, 2.085, 2.087, 2.089]}, "sum_of_those_bonds'_orders": 1.15, "ligand's_intrinsic_charge_e": -0.37}, {"ligand": "C2H4", "count": 2, "binds": "by 2 of its 2 possible donor atoms", "distances_Å": {"Co–C": [2.0, 2.004]}, "sum_of_those_bonds'_orders": 1.0, "ligand's_intrinsic_charge_e": -0.25}], "angles_degrees": {"C2H4–Co–C2H4": [98], "C2H4–Co–MeCp": [131]}, "centre's_charge_e": {"intrinsic": 0.87, "Bader": 0.66}, "dipole_moment_D": 1.04, "highest_filled_level_eV": -5.72, "orbital_gap_eV": 5.27, "zero_point_energy_kJ_per_mol": 583.9, "entropy_at_298_K_J_per_mol_K": 434, "strongest_harmonic_infrared_bands_[cm⁻¹,km/mol]": [[436, 42], [840, 46], [1237, 40], [1256, 35], [3141, 53]], "atoms_Å": "Co 0.000 0.000 0.000; C -1.057 -1.777 0.295; C -0.002 -1.985 -0.645; C -0.166 -2.500 -2.032; C 1.219 -1.689 0.008; C 0.913 -1.273 1.326; C -0.495 -1.349 1.510; H -2.108 -1.909 0.092; H 0.726 -2.316 -2.631; H -0.341 -3.579 -2.018; H -1.018 -2.038 -2.536; H 2.202 -1.748 -0.434; H 1.624 -0.944 2.067; H -1.035 -1.089 2.406; C -0.078 0.755 -1.851; C -1.351 0.756 -1.272; H 0.468 1.683 -1.962; H 0.194 -0.003 -2.575; H -2.069 -0.011 -1.542; H -1.803 1.678 -0.931; C 1.144 1.549 0.557; C -0.122 1.635 1.148; H 1.991 1.195 1.133; H 1.414 2.207 -0.257; H -0.260 1.349 2.184; H -0.843 2.360 0.791"}}, {"species": "Co(MeCp)(C2H4)", "name": "(ethylene)(methylcyclopentadienyl)cobalt", "formula": "C8H11Co", "spin": "triplet", "⟨S²⟩_in_ωB97M-V": 2.054, "spins_tried": ["singlet", "triplet"], "electronic_energies_of_other_low_spins_over_this_one_kJ_per_mol": {"broken-symmetry singlet (a mixture of spins, with ⟨S²⟩ = 0.87 in ωB97M-V)": {"ωB97M-V": 54.3, "PBE0-D3(BJ)": 50.4, "r²SCAN-D4": 41.0, "ωB97M(2)": 15.1}}, "starts_relaxed": {"by the learned potential": 54, "by DFT, until clearly higher": 5}, "in_PBE0-D3(BJ)": {"bonds_to_the_centre": [{"ligand": "MeCp", "count": 1, "binds": "by 5 of its 5 possible donor atoms", "distances_Å": {"Co–C": [2.109, 2.149, 2.154, 2.246, 2.256]}, "sum_of_those_bonds'_orders": 0.8, "ligand's_intrinsic_charge_e": -0.66}, {"ligand": "C2H4", "count": 1, "binds": "by 2 of its 2 possible donor atoms", "distances_Å": {"Co–C": [1.976, 1.981]}, "sum_of_those_bonds'_orders": 1.04, "ligand's_intrinsic_charge_e": -0.34}], "angles_degrees": {"C2H4–Co–MeCp": [148]}, "centre's_charge_e": {"intrinsic": 1.0, "Bader": 0.75}, "centre's_intrinsic_spin_population": 2.02, "dipole_moment_D": 0.61, "highest_filled_level_eV": -5.74, "orbital_gap_eV": 4.79, "zero_point_energy_kJ_per_mol": 432.0, "entropy_at_298_K_J_per_mol_K": 417, "strongest_harmonic_infrared_bands_[cm⁻¹,km/mol]": [[806, 54], [916, 19], [1047, 22], [1230, 81], [3042, 38]], "atoms_Å": "Co 0.000 0.000 0.000; C 0.939 -1.703 0.915; C 1.634 -0.583 1.441; C 1.746 -0.212 2.880; C 2.216 0.100 0.350; C 1.892 -0.589 -0.845; C 1.109 -1.722 -0.498; H 0.402 -2.434 1.500; H 2.649 -0.637 3.327; H 1.797 0.871 3.010; H 0.893 -0.580 3.452; H 2.790 1.012 0.416; H 2.205 -0.312 -1.840; H 0.743 -2.478 -1.176; C -1.333 1.097 0.962; C -0.786 1.815 -0.113; H -2.311 0.632 0.856; H -1.036 1.303 1.984; H -0.053 2.597 0.049; H -1.345 1.900 -1.042"}}, {"species": "C2H4", "name": "ethylene", "formula": "C2H4", "smiles": "C=C", "spin": "singlet"}], "notes_on_the_results": {"doubts": ["ωB97M-V's reaction energy is 71 kJ/mol below CCSD(T)'s 132 (both electronic), so the main value is unsure.", "The reaction energy by ωB97M(2) lies 130 kJ/mol outside the range of ωB97M-V, PBE0-D3(BJ) and r²SCAN-D4. Either side may be wrong, as where one determinant describes a species badly.", "CCSD(T) is unsure for Co(MeCp)(C2H4)2, whose T1 diagnostic is 0.041."]}, "run_times": ["search over shapes, conformers and spins, with the learned potential OrbMol-v2, 3 runs (6 to 26 atoms): 14 to 319 s each on 4 vCPUs (AMD EPYC).", "PBE0-D3(BJ) relaxations and vibrations, in the DFT code (26 atoms): 721 s on 16 vCPUs (AMD EPYC).", "single points in four functionals, with PBE0's charges and bond orders, in the DFT code (26 atoms): 563 s on 16 vCPUs (AMD EPYC).", "PBE0-D3(BJ) relaxations and vibrations, in the DFT code (20 atoms): 1,834 s on 8 vCPUs (AMD EPYC).", "single points in four functionals, with PBE0's charges and bond orders, in the DFT code, 2 runs (20 atoms): 661 to 840 s each on 8 vCPUs (AMD EPYC).", "PBE0-D3(BJ) relaxations and vibrations, in the DFT code (6 atoms): 10 s on 4 vCPUs (AMD EPYC).", "single points in four functionals, with PBE0's charges and bond orders, in the DFT code (6 atoms): 17 s on 4 vCPUs (AMD EPYC).", "CCSD(T) in a triple-zeta basis, and MP2 in a quadruple-zeta one, in the DFT code (26 atoms): 46 s on one H200.", "CCSD(T) in a triple-zeta basis, and MP2 in a quadruple-zeta one, in the DFT code (20 atoms): 130 s on one H100.", "CCSD(T) in a triple-zeta basis, and MP2 in a quadruple-zeta one, in the DFT code (6 atoms): 5 s on 4 vCPUs (AMD EPYC).", "PBE0-D3(BJ) single points of the two unrelaxed fragments, in the DFT code (20 atoms): 30 s on 8 vCPUs (AMD EPYC)."]}